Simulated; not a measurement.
{"formula": "NdOF", "space_group": "R-3m", "property": "Seebeck coefficient against doping and temperature", "of": {"carriers": "electrons"}, "method": {"name": "Boltzmann equation at a constant relaxation time, on r²SCAN's bands with spin–orbit coupling", "program": "VASP 6.6.1 and BoltzTraP2 26.3.1", "known_error": "In our only tests with gaps over 1 eV in r²SCAN, on three oxides and TiCoSb, whose gaps reach 2.2 eV, it fell short of all 14 measured coefficients, typically by a third."}, "notes": ["The bands are VASP's, with its own PAW files, since our DFT code can't give spin–orbit coupling with the PAW files that we made to hold 4f in the core. So their gap without the coupling can differ from the ground state's.", "BoltzTraP2 interpolated the bands from 110 k-points that symmetry leaves distinct, and misses further points near the edges by about 1 meV.", "Each mass is that of one parabolic band with as many electrons and the same conductivity or Seebeck coefficient.", "While one sign of carrier conducts, the coefficient depends on how the relaxation time changes with energy, and not on its length. The second set of values has scattering in proportion to the density of states, which in doped crystals missed measurements by more, nearly always falling short, and sometimes had the wrong sign.", "The highest power factor is sought among the dopings of 10¹⁷ to 10²¹ per cm³ that give the coefficient the carriers' own sign, and leave the Fermi level within 0.5 eV of the gap.", "Doping only moves the Fermi level in the static crystal's bands, which is crude at 10²¹ per cm³. Phonon drag and polarons are left out, and whether the crystal can be so doped or so heated isn't calculated.", "The remaining notes are on the crystal's structure and ground state.", "Nd is calculated as trivalent, with its 4f electrons held in the core, so their moment and levels are left out. Its PAW file is pslibrary's, regenerated with an added f projector that was set by agreement with VASP.", "The gap in r²SCAN is usually too narrow, but the 4f levels that are left out, above all Pr's and Tb's, can really lie inside a wide gap, and make the real one narrower still."], "caution": "Some of these results are doubtful; see the notes after them.", "structure": {"cell": {"a": 3.967, "c": 19.748}, "sites": [["Nd", "6c", 0, 0, 0.242], ["O", "6c", 0, 0, 0.1216], ["F", "6c", 0, 0, 0.3698]], "relaxed_in": "r²SCAN", "starting_structure": "a measured one from the Crystallography Open Database"}, "values": {"net_doping_per_cm3": [1e+18, 1e+19, 1e+20, 1e+21], "seebeck_coefficient_microvolt_per_K": {"300 K": [-650, -451, -253, -70], "600 K": [-708, -510, -312, -118], "900 K": [-742, -543, -345, -148]}, "seebeck_coefficient_with_scattering_by_density_of_states_microvolt_per_K": {"300 K": [-643, -444, -247, -63], "600 K": [-699, -500, -302, -105], "900 K": [-727, -529, -330, -130]}, "seebeck_coefficient_by_axis_microvolt_per_K": {"a": {"300 K": [-649, -451, -253, -70], "600 K": [-708, -510, -312, -118], "900 K": [-742, -543, -345, -148]}, "c": {"300 K": [-665, -467, -270, -94], "600 K": [-752, -554, -357, -175], "900 K": [-826, -628, -430, -244]}}, "conductivity_over_relaxation_time_1e18_per_ohm_m_s": {"300 K": [0.023, 0.23, 2.3, 22], "600 K": [0.022, 0.22, 2.2, 21], "900 K": [0.02, 0.2, 2.0, 19]}, "conductivity_over_relaxation_time_by_axis_1e18_per_ohm_m_s": {"a": {"300 K": [0.035, 0.35, 3.5, 32], "600 K": [0.033, 0.33, 3.3, 31], "900 K": [0.031, 0.31, 3.0, 29]}, "c": {"300 K": [0.00017, 0.0017, 0.017, 0.2], "600 K": [0.00019, 0.0019, 0.02, 0.23], "900 K": [0.00024, 0.0024, 0.025, 0.29]}}, "fermi_level_above_the_conduction_band_bottom_eV": {"300 K": [-0.14, -0.08, -0.02, 0.1], "600 K": [-0.33, -0.21, -0.08, 0.08], "900 K": [-0.52, -0.34, -0.16, 0.06]}, "conductivity_mass_in_electron_masses": {"300 K": [1.2, 1.2, 1.2, 1.3], "600 K": [1.3, 1.3, 1.3, 1.4], "900 K": [1.4, 1.4, 1.4, 1.5]}, "seebeck_mass_in_electron_masses": {"300 K": [3.4, 3.3, 3.2, 2.4], "600 K": [2.6, 2.6, 2.6, 2.2], "900 K": [2.3, 2.3, 2.3, 2.0]}, "highest_power_factor_over_relaxation_time_1e10_W_per_m_K2_s": {"300 K": 18, "600 K": 32, "900 K": 43}, "doping_at_that_power_factor_per_cm3": {"300 K": 3e+20, "600 K": 5e+20, "900 K": 7e+20}, "seebeck_coefficient_at_that_power_factor_microvolt_per_K": {"300 K": -168, "600 K": -174, "900 K": -177}, "gap_of_these_bands_eV": 4.91}, "ground_state": {"method": "r²SCAN", "program": "our DFT code", "energy_above_hull_meV_per_atom": 0, "magnetic_order_without_4f_moments": "none"}, "notes_on_the_results": {"notes": ["The bands have a gap of 4.91 eV, against a gap of 4.93 eV without spin–orbit coupling. The 4f electrons of Nd are held in the core. That leaves out their moments, which would scatter the carriers, and their levels, which may lie in the gap and trap them.", "Within 0.3 eV of their bottom, the conduction bands have minima at a point near k = (0.33, 0.34, 0.07) (2 valleys). Here k is in the reciprocal axes of the conventional cell. Valleys with a barrier of under 15 meV between them count as one.", "The values without an axis are for grains of all orientations side by side. It can conduct under 5% as well along c as it does at best, so the coefficient there is of little use."]}, "run_times": {"this_property": ["VASP, r²SCAN single point, 2 runs (6 atoms): 25 s (64 k-points, light settings) and 50 s (256 k-points) on 4 vCPUs (AMD EPYC).", "VASP, r²SCAN single point with band energies (6 atoms, 108 k-points, bands at 107 k-points): 1.7 min on 4 vCPUs (AMD EPYC).", "VASP, r²SCAN+SOC single point with band energies, 2 runs (6 atoms, 108 k-points): 3.1 min (bands at 58 k-points) and 3.5 min (bands at 76 k-points) on 16 vCPUs.", "BoltzTraP2, band interpolation and Boltzmann transport (6 atoms, 5 bands, 110 irreducible k-points): 6 s on 4 vCPUs (AMD EPYC).", "BoltzTraP2, band interpolation and search for valleys (6 atoms, 5 bands, 110 irreducible k-points): 3 s on 4 vCPUs (AMD EPYC).", "Together these used 2.0 vCPU-hours."]}}